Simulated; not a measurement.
{"formula": "SrPbGeO4", "space_group": "P2_12_12_1", "property": "electronic permittivity and Born charges", "method": {"name": "HSE06 perturbation theory, with the ions held, on the structure from r²SCAN", "program": "dft", "known_error": "In our tests of HSE06 on 19 crystals without moments, the electronic permittivity was typically 2% from the measured one, and at worst 35% too low."}, "notes": ["Those differ slightly, which adds to the error of any difference between the runs, and can by itself fail a check.", "The indices and the reflectance, at normal incidence, hold well below the gap and above the vibrations, and the polarisability is by Clausius and Mossotti's relation. A single permittivity is a mean over directions, and the single index and the reflectance follow from the mean electronic permittivity. The principal indices are listed lowest first, and the birefringence is their spread.", "Tensors have x along a and y in the plane of a and b, and a Born tensor is that of the atom at its site's listed position, with a row for each direction of the field. An element's sites are numbered in the structure's order.", "The structure's stability wasn't tested in HSE06.", "The values leave out spin–orbit coupling.", "The remaining notes are on the crystal's structure and ground state.", "The gap in r²SCAN is typically 20 to 30% too narrow, by our tests.", "With spin–orbit coupling a gap in r²SCAN is usually too narrow, so it needn't be nearer the real one than the gap without."], "caution": "Some of these results are doubtful; see the notes after them.", "values": {"electronic_permittivity": 3.79, "refractive_index": 1.95, "principal_refractive_indices": [1.927, 1.955, 1.961], "birefringence": 0.034, "reflectance_below_the_gap": 0.103, "electronic_polarisability_Å3_per_formula_unit": 12.6, "electronic_permittivity_tensor": [[3.72, 0, 0], [0, 3.82, 0], [0, 0, 3.85]], "born_charges_e": [{"site": "Sr", "mean": 2.6, "tensor": [[2.68, 0.06, -0.26], [0.03, 2.54, -0.03], [-0.25, -0.02, 2.6]]}, {"site": "Pb", "mean": 2.97, "tensor": [[2.82, -0.02, 0.1], [0.03, 3.13, -0.11], [-0.07, 0.03, 2.96]]}, {"site": "Ge", "mean": 3.24, "tensor": [[2.95, -0.25, 0.44], [-0.22, 3.51, 0.45], [-0.15, 0.03, 3.26]]}, {"site": "O1", "mean": -2.25, "tensor": [[-2.55, -0.16, -0.49], [-0.06, -1.88, -0.24], [-0.57, -0.2, -2.31]]}, {"site": "O2", "mean": -2.18, "tensor": [[-1.43, 0.4, -0.15], [0.2, -3.55, -0.09], [-0.06, 0.08, -1.56]]}, {"site": "O3", "mean": -2.19, "tensor": [[-2.12, -0.05, 0.02], [-0.04, -1.48, 0.09], [-0.01, -0.22, -2.97]]}, {"site": "O4", "mean": -2.2, "tensor": [[-2.35, -0.24, 0.17], [-0.23, -2.26, 0.27], [0.11, -0.01, -1.98]]}]}, "structure": {"cell": {"a": 6.008, "b": 7.323, "c": 9.966}, "sites": [["Sr", "4a", 0.0209, 0.2484, 0.2075], ["Pb", "4a", 0.0681, 0.4371, 0.592], ["Ge", "4a", 0.0247, 0.9634, 0.587], ["O", "4a", 0.0458, 0.5607, 0.0693], ["O", "4a", 0.1075, 0.7374, 0.5499], ["O", "4a", 0.2114, 0.4898, 0.8082], ["O", "4a", 0.2493, 0.9455, 0.1738]], "relaxed_in": "r²SCAN", "starting_structure": "a calculated one from the Materials Project"}, "ground_state": {"method": "r²SCAN", "program": "dft", "energy_above_hull_meV_per_atom": 0, "magnetic_order": "none"}, "notes_on_the_results": {"notes": ["The field's k-mesh was a little too coarse. So HSE06's response is corrected by two thirds of the change that r²SCAN shows from that mesh to a converged one, since HSE06's electronic permittivity changed by about that share in our tests. Uncorrected, the mean electronic permittivity is 3.76."]}, "run_times": {"this_property": ["HSE06 single point (28 atoms, 8 k-points): 31 s on 16 vCPUs (Intel Xeon).", "HSE06 DFPT permittivity and Born charges with their ground state (28 atoms, 8 k-points): 19 min on 16 vCPUs (Intel Xeon).", "r²SCAN DFPT permittivity and Born charges with their ground state (28 atoms, 8 k-points): 2.7 min on 16 vCPUs (Intel Xeon).", "r²SCAN DFPT permittivity and Born charges with their ground state (28 atoms, 24 k-points, further k-points of its own for the field's response): 2.5 min on 4 vCPUs (Intel Xeon 6975P-C).", "Together these used 6.1 vCPU-hours."]}}